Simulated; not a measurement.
{"formula": "In2BiSb", "space_group": "P-4m2", "property": "Mössbauer parameters", "of": {"nucleus": "121Sb"}, "method": {"name": "r²SCAN+rVV10", "program": "dft", "known_error": "In our tests its isomer shifts missed 16 measured ones by 0.5 mm/s on average, and its quadrupole couplings missed 83 measured ones of various elements, three of them Sb's, by 10% in the median."}, "notes": ["The parameters are for atoms at rest. Velocities are for the γ ray of 37.13 keV. The coupling is eQVzz, for the ground level's tabulated quadrupole moment Q of −543 mb (Stone, IAEA, INDC(NDS)-0833, 2021).", "The isomer shift is against InSb, from the density at the nucleus by a straight line that is fitted to the measured shifts of 16 sites. In our tests that line put InSb itself at +0.47 mm/s, and not at zero. How well it ranks similar crystals hasn't been tested.", "Spin–orbit coupling is left out, which can move the gradients at and beside In, Bi and Sb. In our tests it moved some heavy elements' by next to nothing, and Bi's in Bi₂Se₃ by over half."], "caution": "The crystal's structure or ground state is in some doubt; see the notes after the results.", "structure": {"cell": {"a": 4.675, "c": 6.628}, "sites": [["In", "2g", 0, 0.5, 0.2566], ["Bi", "1a", 0, 0, 0], ["Sb", "1c", 0.5, 0.5, 0.5]], "relaxed_in": "r²SCAN+rVV10", "starting_structure": "a calculated one from the Alexandria database"}, "values": {"sites": {"Sb": {"isomer_shift_mm_per_s": 0.22, "quadrupole_coupling_mm_per_s": 0.29, "Vzz_1e21_V_per_m2": -0.66, "asymmetry": 0, "Vzz_axis": "along c"}}}, "ground_state": {"method": "r²SCAN+rVV10", "program": "dft", "energy_above_hull_meV_per_atom": 4, "magnetic_order": "none"}, "notes_on_the_results": {"notes": ["By Löwdin's projections, Sb's valence shell holds 1.48 s and 3.49 p electrons, of which the p orbital along the axis of Vzz holds 1.17 electrons, and the two across it 1.16 each on average. These counts move charge from anions to cations, so they compare only between sites with like neighbours, and to about 0.03 electron. In our tests an imbalance of under 0.2 electron followed the gradient poorly. In a few test crystals an s electron was worth about −19 mm/s of shift, and a p electron +1.", "The remaining notes are on the crystal's structure and ground state.", "The ground state's bands, in r²SCAN+rVV10, touch or overlap only slightly, and that functional can close a real gap."]}, "run_times": {"this_property": ["r²SCAN+rVV10 single point with electric field gradients, 2 runs (4 atoms): 12 s (2,704 k-points) and 14 s (6,936 k-points) on 16 vCPUs (AMD EPYC).", "r²SCAN+rVV10 single point (4 atoms, 1,372 k-points): 25 s on 4 vCPUs (AMD EPYC).", "Together these used 8.6 vCPU-minutes."]}}